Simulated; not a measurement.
{"material": "ScNi₂Ga on 3C-SiC(001)", "family": "contacts to silicon carbide", "design": {"semiconductor": "3C-SiC", "face": "(001)", "contact": "ScNi2Ga"}, "name": "ScNi₂Ga on 3C-SiC(001)", "semiconductor": "3C-SiC", "semiconductor_face": "(001)", "contact": "ScNi2Ga", "contact_structure": "relaxed from COD 1523490", "contact_space_group": "Fm-3m", "spin": "none, so any magnetic order is left out", "terminating_element": null, "segregated_element": null, "method": "Periodic cells of alternating semiconductor and contact, each with two interfaces and its own orientation of the contact, which takes the strain. The learned potential PET-MAD chose each cell's endings and arrangement. Our DFT code then relaxed all but the semiconductor's middle in r²SCAN (PAW, 480 eV). A barrier joins r²SCAN's Fermi level to the bulk's HSE06 band edges through the electrostatic potential in that middle, with spin–orbit coupling in the valence edge. It and the interface energy are means of the cell's two interfaces. The interface energy is against the bulk semiconductor and the strained contact, whose strain energy is the learned potential's, at the chemical potentials given, which are in the middle of any range that is left free, and against the pure element for any added atoms. That with no reservoir has each cell at the potentials that favour it least, of those that the two crystals allow. A relaxation has settled once its forces are under 0.12 eV/Å and the next step promises under 0.03 eV, or once they are under 0.35 eV/Å and two steps have gained under 0.03 eV.", "check_against_measurements": {"summary": "This method failed its comparison with measurements on such contacts. Against 8 published barriers of cleanly laid or reacted contacts on bare 6H-SiC, it was 0.39 eV off (root mean square), and 0.18 eV too high on average. Seven more, on oxygen-covered 3C-SiC, were 0.71 eV too low. Over all 15, the difference between two contacts was 0.51 eV off, which is worse than the 0.41 eV of predicting none, and had the right sign in only 12 of 23 pairs that differ by 0.2 eV or more. Most compounds, and interface energies, are unchecked. The calculated gaps are 0.11 to 0.14 eV under the measured ones in Hara's thesis (Kyoto University). So these values are this method's, and aren't known to be a real contact's.", "properties": {}}, "notes": ["with one cell, the barrier is that of the arrangement found, and another search could give a different one", "every interface is clean and at 0 K; the search lets the outer 3 to 4 Å of each crystal mix, which for a reactive metal can take up most or all of the contact, as that may be only 11 Å thick", "the search is short and can miss the lowest arrangement, and the barriers have no image lowering or band bending", "the k-mesh is shifted to leave out the zone's centre, so states at a band's very edge aren't sampled; a negative barrier means that the Fermi level lies in the band, and its size is rough", "VASP supplied the band edges' small steps from the k-mesh to the true extrema, and the spin–orbit shift"], "electron_barrier_eV": 0.75, "hole_barrier_eV": 1.47, "hse06_band_gap_eV": 2.22, "interface_energy_J_per_m2": 0.99, "interface_energy_with_no_reservoir_J_per_m2": 1.93, "values_are": "means over the cells", "cells_without_a_result": 0, "barrier_standard_error_eV": 0.27, "barrier_standard_error_is": "from the 0.27 eV by which such a contact's cells usually scatter", "chemical_potentials_against_the_elements_eV": {"Si": -0.36, "C": -0.36, "Sc": -0.76, "Ni": -0.38, "Ga": -0.76}, "cells": [{"contact_face": "(100)", "contact_strains_percent": [2.8, 2.8], "area_angstrom2": 37.9, "formula": "C36Ga8Ni20Sc8Si40", "electron_barrier_eV": 0.75, "hole_barrier_eV": 1.47, "interface_energy_J_per_m2": 0.99, "k_mesh": [4, 4, 1], "largest_force_eV_per_angstrom": 0.084, "relaxation_settled": true, "thickest_mixed_layer_angstrom": 0.0, "contact_atoms": 36, "contact_atoms_over_3.6_angstrom_from_the_semiconductors": 20, "structure_from_the_learned_potential": {"lattice_angstrom": [[6.157, 0.0, 0.0], [0.0, 6.157, 0.0], [3.076, -3.091, 34.264]], "species": ["Ni", "Ni", "Ni", "Ni", "Sc", "Sc", "Ga", "Ga", "Ni", "Ni", "Ni", "Ni", "Si", "Si", "Si", "Si", "C", "C", "C", "C", "Si", "Si", "Si", "Si", "C", "C", "C", "C", "Si", "Si", "Si", "Si", "C", "C", "C", "C", "Si", "Si", "Si", "Si", "C", "C", "C", "C", "Si", "Si", "Si", "Si", "C", "C", "C", "C", "Si", "Si", "Si", "Si", "C", "C", "C", "C", "Si", "Si", "Si", "Si", "C", "C", "C", "C", "Si", "Si", "Si", "Si", "C", "C", "C", "C", "Si", "Si", "Si", "Si", "C", "C", "C", "C", "Si", "Si", "Si", "Si", "Ni", "Ni", "Ni", "Ni", "Ga", "Ga", "Sc", "Sc", "Ni", "Ni", "Ni", "Ni", "Sc", "Ga", "Sc", "Ga", "Ni", "Ni", "Ni", "Ni", "Sc", "Ga", "Sc", "Ga"], "cartesian_positions_angstrom": [[6.158, 1.546, -14.811], [3.08, 4.625, -14.811], [3.082, 1.547, -14.807], [6.16, 4.626, -14.807], [1.542, 3.085, -13.352], [4.62, 6.164, -13.351], [1.541, 6.163, -13.33], [4.619, 3.084, -13.33], [6.157, 4.623, -12.066], [3.078, 1.544, -12.066], [3.081, 4.625, -12.065], [0.003, 1.547, -12.065], [1.539, 4.623, -10.378], [4.618, 1.544, -10.378], [4.618, 4.623, -10.377], [1.54, 1.544, -10.377], [4.616, 3.083, -9.259], [1.538, 0.005, -9.259], [1.538, 3.084, -9.25], [4.617, 0.005, -9.251], [3.078, 0.003, -8.174], [-0.001, 0.003, -8.174], [-0.001, 3.082, -8.174], [3.078, 3.082, -8.174], [-0.001, 1.542, -7.082], [3.078, 4.621, -7.081], [3.077, 1.542, -7.082], [6.157, 4.621, -7.08], [1.539, 4.62, -5.991], [4.617, 1.541, -5.992], [4.617, 4.62, -5.992], [1.538, 1.542, -5.992], [1.539, 0.003, -4.899], [1.539, 3.08, -4.898], [4.618, 0.002, -4.899], [4.618, 3.08, -4.899], [3.079, 3.079, -3.81], [3.079, 0.0, -3.81], [6.157, 3.079, -3.81], [6.157, 0.0, -3.81], [3.079, 4.618, -2.721], [3.079, 1.539, -2.721], [6.157, 4.618, -2.721], [6.157, 1.539, -2.721], [4.618, 1.539, -1.633], [4.618, 4.618, -1.633], [1.539, 1.539, -1.633], [1.539, 4.618, -1.633], [4.618, 3.079, -0.544], [4.618, 0.0, -0.544], [1.539, 3.079, -0.544], [1.539, 0.0, -0.544], [0.0, 0.0, 0.544], [0.0, 3.079, 0.544], [3.079, 0.0, 0.544], [3.079, 3.079, 0.544], [0.0, 1.539, 1.633], [0.0, 4.618, 1.633], [3.079, 1.539, 1.633], [3.079, 4.618, 1.633], [1.539, 4.618, 2.721], [1.539, 1.539, 2.721], [4.618, 4.618, 2.721], [4.618, 1.539, 2.721], [1.539, 0.0, 3.81], [1.539, 3.079, 3.81], [4.618, 0.0, 3.81], [4.618, 3.079, 3.81], [3.079, 3.076, 4.902], [3.079, -0.002, 4.903], [6.157, 3.076, 4.902], [6.158, -0.002, 4.902], [6.157, 1.537, 5.992], [3.078, 4.615, 5.992], [6.157, 4.615, 5.992], [3.078, 1.537, 5.992], [4.618, 1.534, 7.084], [1.54, 1.535, 7.084], [4.618, 4.614, 7.084], [1.54, 4.613, 7.084], [4.618, 3.074, 8.159], [1.54, 6.152, 8.16], [1.539, 3.074, 8.168], [4.618, -0.005, 8.169], [0.001, 3.075, 9.286], [3.079, -0.004, 9.286], [3.079, 3.074, 9.285], [6.157, 6.152, 9.285], [6.162, 4.613, 10.971], [3.084, 1.534, 10.971], [6.159, 1.533, 10.971], [3.08, 4.611, 10.971], [4.621, -0.005, 12.235], [1.542, 3.074, 12.235], [1.544, 6.153, 12.259], [4.622, 3.074, 12.259], [6.161, 1.534, 13.716], [3.082, 4.612, 13.716], [3.077, 1.536, 13.718], [6.156, 4.615, 13.718], [4.62, -0.003, 15.136], [4.62, 3.074, 15.154], [1.541, 3.076, 15.136], [1.541, -0.004, 15.154], [6.158, 4.612, 16.583], [6.157, 1.536, 16.586], [3.08, 1.534, 16.583], [3.078, 4.615, 16.586], [1.54, -0.004, 18.033], [1.54, 3.074, 18.017], [4.618, 3.075, 18.033], [4.619, -0.005, 18.017]]}, "structure_relaxed_in_r2scan": {"lattice_angstrom": [[6.157, 0.0, 0.0], [0.0, 6.157, 0.0], [3.077, -3.086, 34.175]], "species": ["Ni", "Ni", "Ni", "Ni", "Sc", "Sc", "Ga", "Ga", "Ni", "Ni", "Ni", "Ni", "Si", "Si", "Si", "Si", "C", "C", "C", "C", "Si", "Si", "Si", "Si", "C", "C", "C", "C", "Si", "Si", "Si", "Si", "C", "C", "C", "C", "Si", "Si", "Si", "Si", "C", "C", "C", "C", "Si", "Si", "Si", "Si", "C", "C", "C", "C", "Si", "Si", "Si", "Si", "C", "C", "C", "C", "Si", "Si", "Si", "Si", "C", "C", "C", "C", "Si", "Si", "Si", "Si", "C", "C", "C", "C", "Si", "Si", "Si", "Si", "C", "C", "C", "C", "Si", "Si", "Si", "Si", "Ni", "Ni", "Ni", "Ni", "Ga", "Ga", "Sc", "Sc", "Ni", "Ni", "Ni", "Ni", "Sc", "Ga", "Sc", "Ga", "Ni", "Ni", "Ni", "Ni", "Sc", "Ga", "Sc", "Ga"], "cartesian_positions_angstrom": [[6.157, 1.544, -14.781], [3.079, 4.623, -14.781], [3.08, 1.545, -14.78], [6.159, 4.623, -14.78], [1.54, 3.083, -13.331], [4.619, 6.162, -13.331], [1.54, 6.161, -13.257], [4.618, 3.082, -13.257], [6.157, 4.621, -12.065], [3.078, 1.542, -12.065], [3.08, 4.621, -12.065], [0.002, 1.543, -12.065], [1.539, 4.628, -10.373], [4.618, 1.549, -10.373], [4.618, 4.611, -10.372], [1.54, 1.532, -10.372], [4.618, 3.08, -9.271], [1.54, 0.001, -9.27], [1.54, 3.08, -9.276], [4.618, 0.002, -9.277], [3.08, 0.001, -8.183], [-0.001, 0.001, -8.182], [0.001, 3.08, -8.183], [3.078, 3.08, -8.183], [0.0, 1.54, -7.091], [3.078, 4.619, -7.091], [3.078, 1.54, -7.091], [6.158, 4.618, -7.091], [1.54, 4.619, -5.995], [4.618, 1.54, -5.996], [4.618, 4.619, -5.997], [1.539, 1.54, -5.996], [1.539, 0.001, -4.904], [1.539, 3.079, -4.904], [4.618, 0.0, -4.905], [4.618, 3.079, -4.905], [3.079, 3.079, -3.81], [3.079, 0.0, -3.81], [6.157, 3.079, -3.81], [6.157, 0.0, -3.81], [3.079, 4.618, -2.721], [3.079, 1.539, -2.721], [6.157, 4.618, -2.721], [6.157, 1.539, -2.721], [4.618, 1.539, -1.633], [4.618, 4.618, -1.633], [1.539, 1.539, -1.633], [1.539, 4.618, -1.633], [4.618, 3.079, -0.544], [4.618, 0.0, -0.544], [1.539, 3.079, -0.544], [1.539, 0.0, -0.544], [0.0, 0.0, 0.544], [0.0, 3.079, 0.544], [3.079, 0.0, 0.544], [3.079, 3.079, 0.544], [0.0, 1.539, 1.633], [0.0, 4.618, 1.633], [3.079, 1.539, 1.633], [3.079, 4.618, 1.633], [1.539, 4.618, 2.721], [1.539, 1.539, 2.721], [4.618, 4.618, 2.721], [4.618, 1.539, 2.721], [1.539, 0.0, 3.81], [1.539, 3.079, 3.81], [4.618, 0.0, 3.81], [4.618, 3.079, 3.81], [3.078, 3.078, 4.904], [3.079, -0.0, 4.904], [6.157, 3.078, 4.904], [6.157, -0.0, 4.904], [6.157, 1.539, 6.0], [3.078, 4.617, 6.0], [6.157, 4.617, 6.0], [3.078, 1.539, 6.0], [4.618, 1.538, 7.093], [1.539, 1.537, 7.093], [4.618, 4.616, 7.093], [1.539, 4.618, 7.093], [4.618, 3.077, 8.187], [1.539, 6.156, 8.188], [1.539, 3.077, 8.182], [4.618, -0.001, 8.182], [0.008, 3.076, 9.285], [3.086, -0.002, 9.285], [3.071, 3.077, 9.285], [6.149, 6.155, 9.285], [6.158, 4.616, 10.98], [3.08, 1.537, 10.98], [6.159, 1.536, 10.979], [3.08, 4.615, 10.979], [4.619, -0.002, 12.176], [1.54, 3.076, 12.176], [1.542, 6.154, 12.25], [4.62, 3.076, 12.25], [6.16, 1.535, 13.701], [3.081, 4.614, 13.701], [3.078, 1.538, 13.702], [6.157, 4.617, 13.702], [4.619, -0.002, 15.114], [4.619, 3.076, 15.133], [1.54, 3.076, 15.114], [1.54, -0.003, 15.133], [6.158, 4.614, 16.55], [6.157, 1.538, 16.553], [3.079, 1.536, 16.55], [3.078, 4.617, 16.553], [1.539, -0.002, 17.987], [1.539, 3.076, 17.968], [4.617, 3.076, 17.987], [4.618, -0.003, 17.968]]}}], "notes_on_the_results": {"notes": ["the search could add or remove atoms at the chemical potentials given, as if from a reservoir, and the interface energy includes what that gained; had the two crystals been their only source, with pure elements left over, the same cells would give 1.93 J/m², or less if those elements reacted in turn"]}, "run_times": ["structure search with the learned potential PET-MAD (112 atoms): 603 s on 16 vCPUs (Intel Xeon).", "r²SCAN relaxation in our DFT code (112 atoms): 62 s on 16 vCPUs (Intel Xeon).", "r²SCAN single point in our DFT code (112 atoms): 409 s on 16 vCPUs (Intel Xeon)."]}